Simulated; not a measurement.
{"formula": "Sr3Ta2O8", "space_group": "C2/c", "property": "refractive index and optical absorption", "method": {"name": "r²SCAN by independent particles, moved to HSE06's gap, without excitons, local fields, phonons or spin–orbit coupling", "program": "dft", "known_error": "In our tests on 54 crystals with direct gaps over 1.2 eV, it missed the refractive index measured below the gap by 3% on average, while Abbe numbers were about a quarter too high, and absorption near the edge was often only half the measured."}, "notes": ["The onsets share the error of HSE06's gap. In our tests on 35 oxides of early transition metals to which it gave over 4 eV, HSE06's gap was always wider than the measured one, mostly an edge of absorption, by 1.0 eV on average.", "Coordinates of k are in the reciprocal axes of the conventional cell.", "The remaining notes are on the crystal's structure and ground state.", "In a wide-gap oxide of Ti, V, Nb, Ta, Mo or W, the gap in r²SCAN is typically 0 to 15% below the measured edge of absorption, by our tests."], "values": {"refractive_index_at_long_wavelengths": 1.88, "electronic_permittivity": 3.53, "refractive_index_at_589_nm": 1.91, "refractive_index_at_589_nm_by_polarisation": {"perpendicular to the ab plane": 1.88, "along b": 1.91, "along a": 1.93}, "birefringence_at_long_wavelengths": 0.04, "birefringence_at_589_nm": 0.043, "abbe_number": 42, "onset_of_direct_absorption_at_1_per_μm_eV": 5.81, "onset_above_band_gap_eV": 0.19, "onset_of_direct_absorption_at_10_per_μm_eV": 6.16, "direct_absorption_at_589_nm_per_μm": 0, "efficiency_of_an_ideal_solar_cell_0.5_μm_thick_by_direct_absorption_percent": 0.0}, "structure": {"cell": {"a": 9.884, "b": 9.082, "c": 9.61, "beta": 112.72}, "sites": [["Sr", "4e", 0, 0.2393, 0.25], ["Sr", "8f", 0.1845, 0.0534, 0.0027], ["Ta", "8f", 0.0668, 0.357, 0.6228], ["O", "8f", 0.0467, 0.4499, 0.4134], ["O", "8f", 0.0552, 0.1774, 0.5208], ["O", "8f", 0.1199, 0.2914, 0.8459], ["O", "8f", 0.2311, 0.0886, 0.297]], "relaxed_in": "r²SCAN", "starting_structure": "a calculated one from the Alexandria database"}, "ground_state": {"method": "r²SCAN", "program": "dft", "energy_above_hull_meV_per_atom": 68, "magnetic_order": "none"}, "notes_on_the_results": {"notes": ["Every transition is moved up by 1.16 eV, which makes the least direct gap 5.62 eV, as in HSE06. That is also its band gap.", "The transition across r²SCAN's least direct gap, at a point near k = (0, 0.42, 0), is weak: its Kane energy 2|p|²/m is 0.03 eV, as a mean over polarisations. The first transition at that point whose mean Kane energy is 1 eV or more lies 1.48 eV higher.", "Some polarisation reaches 1 per μm at 5.77 eV, and at 5.87 eV all of them do, a spread of 0.10 eV. The first polarisation lies at 12° from a and the last along b, 90° apart.", "Up to 13 eV, the mean ε₂, smoothed, has peaks of 5.1 at 8.3 eV and 4.4 at 10.8 eV."]}, "run_times": {"this_property": ["HSE06 single point with band energies (26 atoms, 12 k-points, bands at 1 k-point): 21 s on 16 vCPUs (AMD EPYC).", "r²SCAN single point with independent-particle optics, 2 runs (26 atoms, 45 k-points): 36 s (1 k-point for the optics, 97 empty bands) and 11 min (133 empty bands) on 4 vCPUs (AMD EPYC).", "Together these used 50 vCPU-minutes."]}}